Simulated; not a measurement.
{"material": "amorphous W₅₉Cu₄₁", "nominal_atomic_percent": {"Cu": 41.0, "W": 59.0}, "how_its_cells_were_made": "The learned potential PET-MAD-S 1.6 cooled 6 melts of about 100 atoms (starting temperature 2300 to 2800 K) at 18 to 60 K/ps, with its pressure corrected to DFT's, to 45% of their starting temperature, and then to 300 K in a few ps. VASP, in r²SCAN at one k-point, without spin, then relaxed each glass's atoms and volume at 0 K. So fast a quench leaves more disorder than a real glass has, and the composition may really crystallise or unmix.", "cell": "Number 1 of 5. One cell's values scatter about the glass's.", "atoms_in_the_cell": {"Cu": 42, "W": 60}, "structure": {"method": "A learned potential's quench, relaxed in r²SCAN by VASP.", "cubic_cell_side_angstrom": 11.387, "positions_angstrom": {"Cu": [[7.33, 10.1, 6.71], [11.31, 4.63, 2.92], [2.52, 7.94, 9.3], [0.93, 6.63, 10.72], [5.21, 1.81, 4.65], [5.86, 10.47, 10.29], [3.59, 9.65, 4.29], [3.97, 9.51, 8.43], [4.91, 0.94, 0.64], [8.9, 9.6, 4.9], [4.47, 2.76, 2.47], [10.28, 3.36, 10.38], [3.15, 3.18, 4.88], [4.85, 0.0, 3.04], [3.15, 10.73, 6.55], [3.99, 10.03, 1.03], [5.09, 3.55, 6.49], [5.5, 11.17, 7.9], [7.07, 8.21, 11.04], [3.86, 1.58, 6.82], [1.24, 10.17, 5.21], [8.59, 3.24, 0.88], [11.38, 2.86, 1.09], [2.87, 0.82, 1.75], [4.22, 6.78, 8.19], [8.18, 4.25, 7.13], [6.34, 4.06, 8.59], [3.46, 11.06, 10.3], [5.33, 10.98, 5.48], [7.01, 6.16, 0.96], [6.7, 1.81, 7.12], [1.92, 2.82, 2.58], [5.12, 4.52, 4.22], [8.32, 10.14, 11.22], [8.17, 4.9, 10.61], [6.47, 10.42, 1.42], [10.59, 5.14, 0.48], [2.04, 3.43, 6.99], [7.84, 6.18, 8.51], [6.89, 4.2, 2.42], [10.45, 0.33, 4.79], [4.48, 8.38, 10.64]], "W": [[1.73, 4.92, 1.04], [6.29, 8.42, 8.56], [0.12, 7.27, 1.82], [1.53, 5.88, 8.07], [1.41, 10.42, 8.5], [6.07, 5.91, 6.47], [1.11, 0.56, 11.24], [10.65, 9.89, 1.03], [3.18, 2.92, 0.03], [8.42, 8.35, 2.1], [10.93, 3.74, 7.57], [7.77, 0.56, 4.96], [2.48, 8.11, 6.57], [9.62, 4.45, 4.99], [0.39, 2.75, 4.77], [10.91, 1.36, 8.89], [3.81, 4.11, 8.83], [10.87, 9.47, 3.49], [9.79, 7.69, 11.16], [8.11, 0.07, 8.87], [0.91, 0.97, 6.63], [3.43, 5.85, 10.68], [0.76, 5.52, 5.42], [4.38, 7.12, 3.96], [10.51, 10.28, 9.9], [9.48, 2.36, 3.25], [7.36, 3.2, 4.79], [0.1, 8.11, 8.74], [3.39, 5.69, 6.03], [8.76, 11.17, 2.62], [5.42, 7.97, 1.72], [6.95, 1.69, 2.38], [6.53, 9.15, 3.86], [1.33, 3.69, 9.78], [2.35, 1.51, 8.93], [7.94, 7.68, 6.18], [9.34, 1.99, 6.43], [11.13, 8.36, 6.19], [5.72, 3.62, 11.28], [10.01, 7.01, 4.19], [9.03, 5.68, 2.34], [9.96, 6.23, 6.96], [7.25, 1.14, 11.19], [1.41, 9.19, 11.14], [5.24, 1.81, 9.46], [10.29, 5.7, 9.4], [2.4, 0.85, 4.35], [10.08, 10.57, 7.16], [2.81, 7.52, 1.45], [2.54, 5.17, 3.45], [1.62, 7.71, 4.07], [5.86, 6.11, 10.04], [4.67, 5.38, 1.78], [0.28, 0.68, 2.57], [1.82, 9.91, 2.34], [5.19, 8.34, 6.17], [8.31, 2.55, 9.17], [9.83, 0.99, 0.07], [7.01, 6.49, 3.96], [8.85, 8.58, 8.63]]}}, "density": {"method": "The volume that VASP's r²SCAN gave after the learned potential's quench.", "known_error": "Against 31 measured amorphous metals it was 3% high on average, and its root-mean-square error in a change was 9%.", "g_per_cm3": 15.4}, "resistivity": {"method": "Calculated by the Kubo–Greenwood formula, in r²SCAN without spin, by our plane-wave PAW DFT code, at 500 eV on a shifted 3×3×3 mesh. The formula's delta function is broadened to a half-width of 0.1 eV at 1/e of its height. The conductivity is averaged over the axes. The structure is VASP's relaxed one, with no thermal motion, so the temperature enters only by the Fermi function. Spin–orbit coupling, localisation beyond the cell, and a real sample's impurities, voids and surfaces are left out.", "known_error": "It narrowly missed our bar on 93 measured amorphous metals with under 40% of Mn, Fe and Co. It was about 10% low on average, and the root-mean-square error of the logarithm was 26% (32% among films), against 53% for one constant. By a split made afterwards, the 71 that are based on transition metals give 21% against 28%, with 83% of clearly different pairs in the right order, where our bar is 85%. All ten that measure over 300 µΩ cm came out at 0.4 to 0.7 of that. Only one of the 93 held nitrogen, and none was a boride or phosphide of an early transition metal.", "cautions": ["Some of these results are doubtful; see the notes after them."], "at_300_k_microohm_cm": 159.0, "at_other_broadenings_microohm_cm": {"0.05 eV": 175.0, "0.2 eV": 149.0, "0.4 eV": 143.0}, "notes_on_the_results": {"cautions": ["In this cell, the program found no broadening at which the conductivity is level at 300 K.", "Among the checked alloys that were calculated at 100 to 200 µΩ cm, one constant did as well as this method (22%), so a small difference from another such alloy may not be real."]}}, "density_of_states": {"method": "Our sums over the same levels, in r²SCAN without spin, by our plane-wave PAW DFT code, each broadened by exp(−x²/s²) with s = 0.15 eV, and counting both spins.", "known_error": "It wasn't checked against measurements. A measured Sommerfeld coefficient is larger than the bare one, by the electrons' coupling to vibrations and spins.", "at_the_fermi_level_per_ev_and_atom": 0.55}, "run_times": ["r²SCAN ground state and Kubo–Greenwood sums in our DFT code (102 atoms): 352 s on 16 vCPUs (AMD EPYC)."]}